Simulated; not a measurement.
{"formula": "La2ZnSb4", "space_group": "P-4m2", "property": "relaxed structure and formation energy", "method": {"name": "r²SCAN+rVV10", "program": "dft", "known_error": "On compounds with a large volume per atom in our tests, it missed measured formation enthalpies by 0.06 eV per atom and volumes by 1.7% on average. Its competing phases and elements may have used one too. Put on one zero, their energies agreed within 0.13 meV per atom in nine of ten, but about one magnetic run in fifty ended in another state."}, "notes": ["A learned potential took the relaxation's first steps, and DFT finished it. No distortion of lower symmetry was looked for, except any that an order of spins or orbitals brings, so the crystal may be unstable against one.", "The values with spin–orbit coupling rest on a further run, with no atom moved. All the others leave it out.", "The hull is built from a list of measured and predicted phases of these elements, in the same method. Most of those were relaxed by a learned potential and then loosely by DFT, which in a few left the potential's cell as it was.", "The states at the Fermi level are averaged over about 0.1 eV.", "A label such as Sb1 counts that element's sites, in the structure's order.", "The formation energy is relative to double hcp La, hcp Zn and rhombohedral Sb.", "Our list of phases has no other structure of this formula, so none was compared.", "The relaxed crystal is itself among the listed phases, one from the Materials Project."], "structure": {"cell": {"a": 4.412, "c": 10.22}, "sites": [["La", "2g", 0, 0.5, 0.2475], ["Zn", "1a", 0, 0, 0], ["Sb", "1c", 0.5, 0.5, 0.5], ["Sb", "1d", 0, 0, 0.5], ["Sb", "2g", 0, 0.5, 0.854]], "relaxed_in": "r²SCAN+rVV10", "before_relaxation": {"source": "a calculated one from the Materials Project", "space_group": "P-4m2", "cell": {"a": 4.43, "c": 10.303}, "sites": [["La", "2g", 0, 0.5, 0.2489], ["Zn", "1a", 0, 0, 0], ["Sb", "1c", 0.5, 0.5, 0.5], ["Sb", "1d", 0, 0, 0.5], ["Sb", "2g", 0, 0.5, 0.8534]]}}, "values": {"formation_energy_eV_per_atom": -0.948, "energy_above_hull_meV_per_atom": 0, "cohesive_energy_eV_per_atom": 3.99, "band_gap_eV": 0.0, "states_at_fermi_level_per_eV_per_atom": 0.37, "unenhanced_sommerfeld_coefficient_mJ_per_K2_per_mol_of_atoms": 0.87, "density_g_per_cm3": 6.93, "volume_Å3_per_atom": 28.43, "magnetic_order": "none", "formation_energy_with_spin_orbit_eV_per_atom": -0.953, "band_gap_with_spin_orbit_eV": 0.0, "states_at_fermi_level_with_spin_orbit_per_eV_per_atom": 0.38, "dimensions_of_bonding": 3, "is_polar": false, "nearest_neighbours_Å": {"Zn–Sb": 2.66, "Sb–Sb": 3.12, "La–Sb": 3.29}, "neighbours": {"La": "8 Sb (4 at 3.29 and 4 at 3.40 Å) and 2 Zn at 3.36 Å [1 more Sb at 4.02 Å]", "Zn": "4 Sb at 2.66 Å and 4 La at 3.36 Å", "Sb1": "4 Sb at 3.12 Å and 4 La at 3.40 Å", "Sb2": "4 Sb at 3.12 Å and 4 La at 3.40 Å", "Sb3": "2 Zn at 2.66 Å (112° apart) and 4 La at 3.29 Å"}, "lowest_mixture_of_other_formulas": [{"formula": "La6ZnSb15", "space_group": "Imm2", "share_of_atoms": 0.719, "formation_energy_eV_per_atom": -0.872, "structure_is_from": "Alexandria"}, {"formula": "LaSb", "space_group": "Fm-3m", "share_of_atoms": 0.162, "formation_energy_eV_per_atom": -1.52, "structure_is_from": "the Materials Project"}, {"formula": "LaZn13", "space_group": "Fm-3c", "share_of_atoms": 0.119, "formation_energy_eV_per_atom": -0.25, "structure_is_from": "the Materials Project"}], "energy_above_that_mixture_meV_per_atom": -44}, "notes_on_the_results": {"notes": ["No lower state came from starting with parallel spins."]}, "run_times": {"relaxation_and_ground_state": ["The learned potential PET-MAD, first guess at the structure, which DFT may not use (7 atoms): 11 s on 4 vCPUs (AMD EPYC).", "r²SCAN+rVV10 single point, 5 runs (7 atoms): from 12 s (192 k-points, light settings) to 31 s (192 k-points, spin-polarised, light settings) on 4 vCPUs, summing to 83 s.", "r²SCAN+rVV10 relaxation (7 atoms, 196 k-points, 5 steps): 15 s on 4 vCPUs (Intel Xeon 6975P-C).", "r²SCAN+rVV10 single point with band energies (7 atoms, 256 k-points, bands at 115 k-points): 17 s on 4 vCPUs (AMD EPYC 9R45).", "r²SCAN+rVV10 single point with density of states (7 atoms, 147 k-points, 1,176-point k-mesh for the density of states): 33 s on 4 vCPUs (Intel Xeon Platinum 8375C).", "r²SCAN+rVV10+SOC single point with density of states (7 atoms, 147 k-points, 1,176-point k-mesh for the density of states): 29 s on 16 vCPUs (AMD EPYC).", "Together these used 18 vCPU-minutes."]}}